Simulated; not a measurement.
{"formula": "Na2U2O5F2", "space_group": "I4/mmm", "property": "Bader charges", "method": {"name": "r²SCAN+U (U = 1 eV on uranium), with Bader's analysis of the density", "program": "our DFT code", "known_error": "In our tests on over 100 crystals, our DFT code's and VASP's mean charges of an element differed by 0.01 e in the median, and by about 0.3 e at most, in perchlorates, where our DFT code's match a calculation with all the electrons."}, "notes": ["A Bader charge is not an oxidation state: in a salt it's usually smaller, and in an alloy it also counts how the atoms share the space.", "Our own script averages the atoms' charges, and gives any maximum of the density on a bond between two like atoms of a non-metal or metalloid to those atoms.", "The values leave out spin–orbit coupling.", "The remaining notes are on the crystal's structure and ground state.", "The ground state's moments on uranium are the spins alone, without the orbital moments that spin–orbit coupling brings. The real moments on uranium, and their order, may be quite different, or they may vanish.", "In our tests on UO₂, CeO₂ and CeF₃, the gap in r²SCAN+U was about 1 to 3 eV too narrow (against the measured gaps in Chen and Kaltsoyannis, J. Phys. Chem. C 126, 11426, 2022; Lukens et al., Chemical Science, 2023; and Itoh et al., Journal of Luminescence, 2009).", "With spin–orbit coupling a gap in r²SCAN+U is usually too narrow, so it needn't be nearer the real one than the gap without.", "r²SCAN+U can choose the wrong magnetic order, or give one to a crystal that really has none."], "structure": {"cell": {"a": 4.231, "c": 20.581}, "sites": [["Na", "4e", 0, 0, 0.3163], ["U", "4e", 0, 0, 0.1017], ["O", "2a", 0, 0, 0], ["O", "8g", 0, 0.5, 0.1159], ["F", "4e", 0, 0, 0.2104]], "relaxed_in": "r²SCAN+U (U = 1 eV on uranium)", "starting_structure": "a calculated one from the Alexandria database"}, "values": {"mean_charges_e": {"Na": 0.9, "U": 2.92, "O": -1.21, "F": -0.79}, "mean_basin_volumes_Å3": {"Na": 9.2, "U": 16.0, "O": 17.7, "F": 18.8}}, "ground_state": {"method": "r²SCAN+U", "program": "our DFT code", "energy_above_hull_meV_per_atom": 64, "magnetic_order": "antiferromagnetic"}, "notes_on_the_results": {"notes": ["The basins leave out 4% of the cell, where the density is under 0.001 electrons per bohr³."]}, "run_times": {"this_property": ["Our DFT code, r²SCAN+U single point with Bader charges (22 atoms, 100 k-points, spin-polarised): 53 s on 16 vCPUs (Intel Xeon)."]}}